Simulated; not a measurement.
{"formula": "CsNa3Sr4Cl12", "space_group": "Im-3", "property": "effective masses", "method": {"name": "r²SCAN+rVV10 without spin–orbit coupling or phonons, as the bare bands' conductivity masses, averaged over each edge's carriers at 300 K", "program": "The DFT code and BoltzTraP2 26.3.1", "known_error": "We have no test on bands as narrow as its holes', whose masses depend strongly on the functional, and whose real carriers often hop as small polarons, while in our tests the electrons' masses of 12 semiconductors were 8% off HSE06's."}, "notes": ["The distance to the next band is the least at one k-point, among the states within 0.1 eV of the edge.", "Spin–orbit coupling splits a degenerate valence top, and in our tests on nine cubic crystals made the holes' density-of-states mass 1.8 times lighter.", "The remaining notes are on the crystal's structure and ground state.", "The gap of a halide in r²SCAN+rVV10 is typically 25 to 35% too narrow, by our tests."], "values": {"electron_mass_mₑ": 0.44, "electron_density_of_states_mass_mₑ": 0.43, "effective_density_of_conduction_states_at_300_K_per_cm3": 7.1e+18, "conduction_bottom_at": "Γ", "distance_to_the_next_conduction_band_eV": 1.13, "hole_mass_mₑ": 8.0, "hole_density_of_states_mass_mₑ": 12, "effective_density_of_valence_states_at_300_K_per_cm3": 1.1e+21, "valence_top_at": "H", "distance_to_the_next_valence_band_eV": 0.0}, "structure": {"cell": {"a": 10.655}, "sites": [["Cs", "2a", 0, 0, 0], ["Na", "6b", 0, 0.5, 0.5], ["Sr", "8c", 0.25, 0.25, 0.25], ["Cl", "24g", 0, 0.1734, 0.3109]], "relaxed_in": "r²SCAN+rVV10", "starting_structure": "a calculated one from the Alexandria database"}, "ground_state": {"method": "r²SCAN+rVV10", "program": "dft", "energy_above_hull_meV_per_atom": 74, "magnetic_order": "none"}, "notes_on_the_results": {"notes": ["Three bands meet at the valence top, to within 5 meV."]}, "run_times": {"this_property": ["r²SCAN+rVV10 single point with band energies, 5 runs (20 atoms, 3×3×3 k-mesh): from 8 s (bands at 11 k-points) to 58 s (bands at 320 k-points) on 16 vCPUs (Intel Xeon), summing to 2.6 min.", "BoltzTraP2, band interpolation and Boltzmann transport (20 atoms, 14 bands, 104 irreducible k-points): 5 s on 4 vCPUs (Intel Xeon).", "Together these used 42 vCPU-minutes."]}}